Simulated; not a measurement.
{"formula": "Zn4Te3Se", "space_group": "P-43m", "property": "Seebeck coefficient against doping and temperature", "of": {"carriers": "holes"}, "method": {"name": "Boltzmann equation at a constant relaxation time, on HSE06's bands with spin–orbit coupling, as our own script fitted them to its levels and r²SCAN's", "program": "The DFT code and BoltzTraP2 26.3.1"}, "notes": ["BoltzTraP2 interpolated the bands from 89 k-points that symmetry leaves distinct, and misses further points near the edges by about 1 meV.", "Each mass is that of one parabolic band with as many holes and the same conductivity or Seebeck coefficient.", "While one sign of carrier conducts, the coefficient depends on how the relaxation time changes with energy, and not on its length. The second set of values has scattering in proportion to the density of states, which in doped crystals missed measurements by more, nearly always falling short, and sometimes had the wrong sign.", "Doping only moves the Fermi level in the static crystal's bands, which is crude at 10²¹ per cm³. Phonon drag and polarons are left out, and whether the crystal can be so doped or so heated isn't calculated.", "The remaining notes are on the crystal's structure and ground state.", "The gap in r²SCAN+rVV10 is typically 20 to 30% too narrow, by our tests.", "With spin–orbit coupling a gap in r²SCAN+rVV10 is usually too narrow, so it needn't be nearer the real one than the gap without."], "caution": "Some of these results are doubtful; see the notes after them.", "values": {"net_doping_per_cm3": [1e+18, 1e+19, 1e+20, 1e+21], "seebeck_coefficient_microvolt_per_K": {"300 K": [460, 266, 103, 30], "600 K": [556, 359, 176, 61], "900 K": [616, 418, 229, 91]}, "seebeck_coefficient_with_scattering_by_density_of_states_microvolt_per_K": {"300 K": [405, 215, 65, 8], "600 K": [497, 301, 123, 19], "900 K": [551, 354, 166, 33]}, "conductivity_over_relaxation_time_1e18_per_ohm_m_s": {"300 K": [0.057, 0.56, 5.3, 42], "600 K": [0.053, 0.53, 5.1, 41], "900 K": [0.049, 0.49, 4.8, 40]}, "undoped_seebeck_coefficient_microvolt_per_K": {"900 K": -515}, "undoped_seebeck_coefficient_with_scattering_by_density_of_states_microvolt_per_K": {"900 K": -943}, "undoped_conductivity_over_relaxation_time_1e18_per_ohm_m_s": {"900 K": 5.8e-05}, "undoped_carriers_of_each_sign_per_cm3": {"900 K": 320000000000000.0}, "fermi_level_below_the_valence_band_top_eV": {"300 K": [-0.07, -0.01, 0.09, 0.38], "600 K": [-0.2, -0.08, 0.07, 0.37], "900 K": [-0.36, -0.18, 0.02, 0.35]}, "conductivity_mass_in_electron_masses": {"300 K": [0.5, 0.5, 0.53, 0.68], "600 K": [0.53, 0.54, 0.55, 0.69], "900 K": [0.57, 0.57, 0.59, 0.71]}, "seebeck_mass_in_electron_masses": {"300 K": [0.77, 0.77, 0.8, 1.0], "600 K": [0.81, 0.81, 0.84, 1.0], "900 K": [0.86, 0.86, 0.88, 1.1]}, "highest_power_factor_over_relaxation_time_1e10_W_per_m_K2_s": {"300 K": 5.8, "600 K": 17, "900 K": 33}, "doping_at_that_power_factor_per_cm3": {"300 K": 6e+19, "600 K": 2e+20, "900 K": 1e+21}, "seebeck_coefficient_at_that_power_factor_microvolt_per_K": {"300 K": 130, "600 K": 122, "900 K": 91}, "with_a_coefficient_of_at_least_100_microvolt_per_K": {"highest_power_factor_over_relaxation_time_1e10_W_per_m_K2_s": {"900 K": 33}, "doping_at_that_power_factor_per_cm3": {"900 K": 8e+20}, "seebeck_coefficient_at_that_power_factor_microvolt_per_K": {"900 K": 100}}, "gap_of_these_bands_eV": 1.81}, "structure": {"cell": {"a": 5.974}, "sites": [["Zn", "4e", 0.2406, 0.2406, 0.2406], ["Te", "3c", 0, 0.5, 0.5], ["Se", "1a", 0, 0, 0]], "relaxed_in": "r²SCAN+rVV10", "starting_structure": "an ordered model of a disordered alloy, made by putting other elements into a structure from the Materials Project or the Crystallography Open Database and relaxing it with the learned potential PET-OMat"}, "ground_state": {"method": "r²SCAN+rVV10", "program": "dft", "energy_above_hull_meV_per_atom": 18, "magnetic_order": "none"}, "notes_on_the_results": {"notes": ["The bands are r²SCAN's, corrected by a fit to HSE06's own levels at 34 k-points. Near the edges the fit misses a point that is left out of it by about 1 meV, on average.", "The bands have a gap of 1.81 eV, against a gap of 1.38 eV in r²SCAN with spin–orbit coupling.", "Within 0.3 eV of their top, the valence bands have maxima at Γ (one valley, shared by 2 bands).", "The undoped values hang on the gap, and the coefficient above all on the assumption that electrons and holes have the same relaxation time. At 900 K they hold only for a perfect crystal, since a real one's defects can outnumber so few carriers. At 900 K the coefficient can be tens of μV/K off, since the sums count no state over 18 kT from the Fermi level. At 300 and 600 K the gap is too wide for the sums to give them.", "The highest power factor is sought among the dopings of 10¹⁷ to 10²¹ per cm³ that give the coefficient the carriers' own sign, and leave the Fermi level within 0.5 eV of the gap. At 900 K it is still rising at one of those limits. At 900 K its coefficient is under 100 μV/K in size, so the carriers' own conduction of heat would leave a poor thermoelectric."], "on_the_method": {"known_error": "In our only tests with gaps over 1 eV in r²SCAN, on three oxides and TiCoSb, whose gaps reach 2.2 eV, it fell short of all 14 measured coefficients, typically by a third."}}, "run_times": {"this_property": ["r²SCAN single point, 2 runs (8 atoms): 5 s (54 k-points) and 8 s (256 k-points) on 4 vCPUs (AMD EPYC 9R45).", "r²SCAN single point with band energies, 2 runs (8 atoms, 54 k-points): 13 s (bands at 10 k-points) and 14 s (bands at 19 k-points) on 4 vCPUs (Intel Xeon Platinum 8488C).", "r²SCAN+SOC single point with band energies, 3 runs (8 atoms, 54 k-points): from 8 s (bands at 19 k-points) to 22 s (bands at 60 k-points) on 16 vCPUs (AMD EPYC), summing to 48 s.", "r²SCAN+SOC single point with band energies, 2 runs (8 atoms, 54 k-points): 19 s (bands at 4 k-points) and 22 s (bands at 8 k-points) on 4 vCPUs (Intel Xeon).", "Gaussian-process model of a hybrid's correction to the bands, 3 runs: 1 to 2 s each on 4 vCPUs (AMD EPYC), summing to 4 s.", "HSE06+SOC single point with band energies, 2 runs (8 atoms, 3×3×3 k-mesh, light settings): 2.9 min (bands at 12 k-points) and 4.0 min (bands at 18 k-points) on 16 vCPUs (AMD EPYC).", "BoltzTraP2, band interpolation and Boltzmann transport (8 atoms, 16 bands, 89 irreducible k-points): 8 s on 4 vCPUs (AMD EPYC).", "BoltzTraP2, band interpolation and search for valleys (8 atoms, 16 bands, 89 irreducible k-points): 5 s on 4 vCPUs (AMD EPYC).", "Together these used 2.2 vCPU-hours."]}}